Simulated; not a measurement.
{"series": "the passivants of one O vacancy (at O140, a vacancy of O) in a stack of HfO₂ on Si(001), by the passivant", "what_changes": "the passivant", "about": "These values are gathered from the members' own records, and the series may have further members that aren't given here. A pair of members is compared in the methods that have both. The methods disagree on it if two put it in opposite orders, each by more than any stated margin, and it's otherwise too close to tell if one is within that margin. Signs are counted likewise. A percentage is null where the mean size is within the margin. Agreement between methods doesn't show that they're right.", "quantities": [{"quantity": "the binding energy against the free atoms or radicals, in eV, with the Fermi level at mid-gap in Si", "methods_and_checks": ["Plane-wave PAW DFT, with waves that fade out about a cutoff of 510 eV and end at 561, the one k-point (¼, ¼, ¼) and 0.01 eV of Gaussian smearing. The meta-GGA r²SCAN and the screened hybrid HSE06 each relaxed all the atoms, at a fixed lattice. The learned potential PET-MAD proposed the forms. Each defect is in its lowest held charge, and a group such as OH is whole unless a note says otherwise. A layer's band edges are calculated apart, in the same functional on a k-mesh, and lined up by the potential at its inner atoms. They are the bulk material's, and lack a thin layer's confinement, though a monolayer's are those of the lone sheet. A crystal's have r²SCAN's shift from spin–orbit coupling, which nothing else has, and a glass's lie in the tails of its bands. Against 10 measured activation energies of H₂'s reaction with dangling bonds and of the H's loss, with zero-point terms, HSE06 was 0.35 eV off on average (16% of their size). That missed our marks, but beat predicting no change between like cases. The others' mean misses were: HISS 0.36 eV (17%), r²SCAN 0.39 eV (18%). At the Si and Ge of a channel, its barriers counted from H₂ in the gas were on average 0.33 eV too low (21%), and its energies to free an H atom 0.48 eV too high (18%). Some of the measured barriers count from H₂ dissolved in the oxide, which could move that first error by 0.1 eV (6%) either way. Those are all in Si, SiGe, SiC or SiO₂, and no other material's, passivant's or step's energy was checked. r²SCAN's anharmonic X–H stretches were on average 2.6% from 12 measured ones, some of them on free surfaces. That failed our check, as it did no better between like cases than predicting no change. Against 10 measured levels of dangling bonds at Si and SiC under SiO₂, HSE06 was 0.58 eV off on average (28% of the gap). That failed our check, as it did no better between like cases than predicting no change. On Si its +1/0 levels were on average 0.31 eV too low (28%), and its 0/−1 levels 0.13 eV too high (12%). On SiC those of a C adatom over a second-layer C, which may not be the measured centre, were 2.01 eV too high (62%). Against 46 measured levels of main-group defects in bulk crystals, placed in the middle of such stacks' channels, HSE06 gave a value for 43, and was 0.13 eV off on average (7% of the gap). That missed our marks, but beat predicting no change between like cases. Against 24 measured levels of transition metals placed likewise, HSE06 was 0.18 eV off on average (13% of the gap). That passed our check. Against 9 measured levels in insulators, which are less surely assigned, HSE06 gave a value for 7, and was 0.54 eV off on average (8% of the insulator's calculated gap), mostly too low. That missed our marks, but beat predicting no change between like cases. Against 36 measured valence offsets at insulators, HSE06 was 0.73 eV off on average (36% of their size), mostly too low. That missed our marks, but beat predicting no change between like cases. HSE06's isotropic hyperfine couplings were a median of 22% from 9 measured ones. That missed our marks, but beat predicting no change between like cases. For HfO₂ on Si(001), the HSE06 barrier for holes from Si into amorphous HfO₂, as a mean over its interfaces, is 0.20 eV (8%) under the median of 6 laboratories' measurements, which span 0.6 eV. For HfO₂ on Si(001), the HSE06 barrier for electrons from the valence edge of Si into amorphous HfO₂, as a mean over its interfaces, is 0.07 eV (2%) under one laboratory's measurement. "], "members": [{"member": "2 H", "note": "At mid-gap HSE06 has the charge +2 when bare, and +2 with the passivant. In HSE06's charge +4 the passivant has left the vacancy's neighbours, and bonds only to O188 and O233. That charge's energies and levels are those of the open vacancy with the passivant beside it. In HSE06's charge +3 the passivant has left the vacancy's neighbours, and bonds only to O233 and O216. That charge's energies and levels are those of the open vacancy with the passivant beside it. With the passivant: In charge +4 the atoms ended in different forms in HSE06 and r²SCAN, so part of their difference is one of structure. With the passivant: In HSE06 the far atoms' potential fits the model of charge +4 and +3 poorly, so its correction is less sure.", "HSE06": 5.48, "HISS": 5.57, "r²SCAN": 5.57}, {"member": "F", "note": "At mid-gap HSE06 has the charge +2 when bare, and +1 with the passivant.", "HSE06": 6.29, "HISS": 6.47, "r²SCAN": 6.69}, {"member": "H", "note": "At mid-gap HSE06 has the charge +2 when bare, and +1 with the passivant. In HSE06's charge +3 the passivant has left the vacancy's neighbours, and bonds only to O233. That charge's energies and levels are those of the open vacancy with the passivant beside it. In HSE06's charge +2 the passivant has left the vacancy's neighbours, and bonds only to O233. That charge's energies and levels are those of the open vacancy with the passivant beside it.", "HSE06": 3.37, "HISS": 3.41, "r²SCAN": 3.53}], "agreement": {"margin": 0.05, "all methods": {"on_each_member's_sign": {"agree": 3, "disagree": 0}, "on_each_pair's_order": {"agree": 3, "disagree": 0}}, "HISS against HSE06": {"on_each_member's_sign": {"agree": 3, "disagree": 0}, "on_each_pair's_order": {"agree": 3, "disagree": 0}, "mean_difference": 0.103, "mean_absolute_difference_as_percent_of_the_mean_size": 2.0, "mean_absolute_difference_in_changes_between_members_as_percent_of_their_mean_size": 4.8}, "r²SCAN against HSE06": {"on_each_member's_sign": {"agree": 3, "disagree": 0}, "on_each_pair's_order": {"agree": 3, "disagree": 0}, "mean_difference": 0.217, "mean_absolute_difference_as_percent_of_the_mean_size": 4.3, "mean_absolute_difference_in_changes_between_members_as_percent_of_their_mean_size": 10.6}}}, {"quantity": "the energy that passivation takes up, in eV, with atoms exchanged with their elements and the Fermi level at mid-gap in Si", "methods_and_checks": ["Plane-wave PAW DFT, with waves that fade out about a cutoff of 510 eV and end at 561, the one k-point (¼, ¼, ¼) and 0.01 eV of Gaussian smearing. The meta-GGA r²SCAN and the screened hybrid HSE06 each relaxed all the atoms, at a fixed lattice. The learned potential PET-MAD proposed the forms. Each defect is in its lowest held charge, and a group such as OH is whole unless a note says otherwise. A layer's band edges are calculated apart, in the same functional on a k-mesh, and lined up by the potential at its inner atoms. They are the bulk material's, and lack a thin layer's confinement, though a monolayer's are those of the lone sheet. A crystal's have r²SCAN's shift from spin–orbit coupling, which nothing else has, and a glass's lie in the tails of its bands. Against 10 measured activation energies of H₂'s reaction with dangling bonds and of the H's loss, with zero-point terms, HSE06 was 0.35 eV off on average (16% of their size). That missed our marks, but beat predicting no change between like cases. The others' mean misses were: HISS 0.36 eV (17%), r²SCAN 0.39 eV (18%). At the Si and Ge of a channel, its barriers counted from H₂ in the gas were on average 0.33 eV too low (21%), and its energies to free an H atom 0.48 eV too high (18%). Some of the measured barriers count from H₂ dissolved in the oxide, which could move that first error by 0.1 eV (6%) either way. Those are all in Si, SiGe, SiC or SiO₂, and no other material's, passivant's or step's energy was checked. r²SCAN's anharmonic X–H stretches were on average 2.6% from 12 measured ones, some of them on free surfaces. That failed our check, as it did no better between like cases than predicting no change. Against 10 measured levels of dangling bonds at Si and SiC under SiO₂, HSE06 was 0.58 eV off on average (28% of the gap). That failed our check, as it did no better between like cases than predicting no change. On Si its +1/0 levels were on average 0.31 eV too low (28%), and its 0/−1 levels 0.13 eV too high (12%). On SiC those of a C adatom over a second-layer C, which may not be the measured centre, were 2.01 eV too high (62%). Against 46 measured levels of main-group defects in bulk crystals, placed in the middle of such stacks' channels, HSE06 gave a value for 43, and was 0.13 eV off on average (7% of the gap). That missed our marks, but beat predicting no change between like cases. Against 24 measured levels of transition metals placed likewise, HSE06 was 0.18 eV off on average (13% of the gap). That passed our check. Against 9 measured levels in insulators, which are less surely assigned, HSE06 gave a value for 7, and was 0.54 eV off on average (8% of the insulator's calculated gap), mostly too low. That missed our marks, but beat predicting no change between like cases. Against 36 measured valence offsets at insulators, HSE06 was 0.73 eV off on average (36% of their size), mostly too low. That missed our marks, but beat predicting no change between like cases. HSE06's isotropic hyperfine couplings were a median of 22% from 9 measured ones. That missed our marks, but beat predicting no change between like cases. For HfO₂ on Si(001), the HSE06 barrier for holes from Si into amorphous HfO₂, as a mean over its interfaces, is 0.20 eV (8%) under the median of 6 laboratories' measurements, which span 0.6 eV. For HfO₂ on Si(001), the HSE06 barrier for electrons from the valence edge of Si into amorphous HfO₂, as a mean over its interfaces, is 0.07 eV (2%) under one laboratory's measurement. "], "members": [{"member": "2 H", "note": "At mid-gap HSE06 has the charge +2 when bare, and +2 with the passivant. In HSE06's charge +4 the passivant has left the vacancy's neighbours, and bonds only to O188 and O233. That charge's energies and levels are those of the open vacancy with the passivant beside it. In HSE06's charge +3 the passivant has left the vacancy's neighbours, and bonds only to O233 and O216. That charge's energies and levels are those of the open vacancy with the passivant beside it. With the passivant: In charge +4 the atoms ended in different forms in HSE06 and r²SCAN, so part of their difference is one of structure. With the passivant: In HSE06 the far atoms' potential fits the model of charge +4 and +3 poorly, so its correction is less sure.", "HSE06": -0.95, "HISS": -1.05, "r²SCAN": -0.9}, {"member": "F", "note": "At mid-gap HSE06 has the charge +2 when bare, and +1 with the passivant.", "HSE06": -5.52, "HISS": -5.83, "r²SCAN": -5.83}, {"member": "H", "note": "At mid-gap HSE06 has the charge +2 when bare, and +1 with the passivant. In HSE06's charge +3 the passivant has left the vacancy's neighbours, and bonds only to O233. That charge's energies and levels are those of the open vacancy with the passivant beside it. In HSE06's charge +2 the passivant has left the vacancy's neighbours, and bonds only to O233. That charge's energies and levels are those of the open vacancy with the passivant beside it.", "HSE06": -1.11, "HISS": -1.14, "r²SCAN": -1.2}], "agreement": {"margin": 0.05, "all methods": {"on_each_member's_sign": {"agree": 3, "disagree": 0}, "on_each_pair's_order": {"agree": 3, "disagree": 0}}, "HISS against HSE06": {"on_each_member's_sign": {"agree": 3, "disagree": 0}, "on_each_pair's_order": {"agree": 3, "disagree": 0}, "mean_difference": -0.147, "mean_absolute_difference_as_percent_of_the_mean_size": 5.8, "mean_absolute_difference_in_changes_between_members_as_percent_of_their_mean_size": 6.1}, "r²SCAN against HSE06": {"on_each_member's_sign": {"agree": 3, "disagree": 0}, "on_each_pair's_order": {"agree": 3, "disagree": 0}, "mean_difference": -0.117, "mean_absolute_difference_as_percent_of_the_mean_size": 5.9, "mean_absolute_difference_in_changes_between_members_as_percent_of_their_mean_size": 7.9}}}, {"quantity": "the level +3/+2 with the passivant, in eV over the valence edge of Si", "methods_and_checks": ["Plane-wave PAW DFT, with waves that fade out about a cutoff of 510 eV and end at 561, the one k-point (¼, ¼, ¼) and 0.01 eV of Gaussian smearing. The meta-GGA r²SCAN and the screened hybrid HSE06 each relaxed all the atoms, at a fixed lattice. The learned potential PET-MAD proposed the forms. Each defect is in its lowest held charge, and a group such as OH is whole unless a note says otherwise. A layer's band edges are calculated apart, in the same functional on a k-mesh, and lined up by the potential at its inner atoms. They are the bulk material's, and lack a thin layer's confinement, though a monolayer's are those of the lone sheet. A crystal's have r²SCAN's shift from spin–orbit coupling, which nothing else has, and a glass's lie in the tails of its bands. Against 10 measured activation energies of H₂'s reaction with dangling bonds and of the H's loss, with zero-point terms, HSE06 was 0.35 eV off on average (16% of their size). That missed our marks, but beat predicting no change between like cases. The others' mean misses were: HISS 0.36 eV (17%), r²SCAN 0.39 eV (18%). At the Si and Ge of a channel, its barriers counted from H₂ in the gas were on average 0.33 eV too low (21%), and its energies to free an H atom 0.48 eV too high (18%). Some of the measured barriers count from H₂ dissolved in the oxide, which could move that first error by 0.1 eV (6%) either way. Those are all in Si, SiGe, SiC or SiO₂, and no other material's, passivant's or step's energy was checked. r²SCAN's anharmonic X–H stretches were on average 2.6% from 12 measured ones, some of them on free surfaces. That failed our check, as it did no better between like cases than predicting no change. Against 10 measured levels of dangling bonds at Si and SiC under SiO₂, HSE06 was 0.58 eV off on average (28% of the gap). That failed our check, as it did no better between like cases than predicting no change. On Si its +1/0 levels were on average 0.31 eV too low (28%), and its 0/−1 levels 0.13 eV too high (12%). On SiC those of a C adatom over a second-layer C, which may not be the measured centre, were 2.01 eV too high (62%). Against 46 measured levels of main-group defects in bulk crystals, placed in the middle of such stacks' channels, HSE06 gave a value for 43, and was 0.13 eV off on average (7% of the gap). That missed our marks, but beat predicting no change between like cases. Against 24 measured levels of transition metals placed likewise, HSE06 was 0.18 eV off on average (13% of the gap). That passed our check. Against 9 measured levels in insulators, which are less surely assigned, HSE06 gave a value for 7, and was 0.54 eV off on average (8% of the insulator's calculated gap), mostly too low. That missed our marks, but beat predicting no change between like cases. Against 36 measured valence offsets at insulators, HSE06 was 0.73 eV off on average (36% of their size), mostly too low. That missed our marks, but beat predicting no change between like cases. HSE06's isotropic hyperfine couplings were a median of 22% from 9 measured ones. That missed our marks, but beat predicting no change between like cases. For HfO₂ on Si(001), the HSE06 barrier for holes from Si into amorphous HfO₂, as a mean over its interfaces, is 0.20 eV (8%) under the median of 6 laboratories' measurements, which span 0.6 eV. For HfO₂ on Si(001), the HSE06 barrier for electrons from the valence edge of Si into amorphous HfO₂, as a mean over its interfaces, is 0.07 eV (2%) under one laboratory's measurement. "], "members": [{"member": "2 H", "note": "In HSE06 these two charges are never the lowest together. In HSE06's charge +4 the passivant has left the vacancy's neighbours, and bonds only to O188 and O233. That charge's energies and levels are those of the open vacancy with the passivant beside it. In HSE06's charge +3 the passivant has left the vacancy's neighbours, and bonds only to O233 and O216. That charge's energies and levels are those of the open vacancy with the passivant beside it. With the passivant: In charge +4 the atoms ended in different forms in HSE06 and r²SCAN, so part of their difference is one of structure. With the passivant: In HSE06 the far atoms' potential fits the model of charge +4 and +3 poorly, so its correction is less sure."}, {"member": "H", "note": "In HSE06 these two charges are never the lowest together. In HSE06's charge +3 the passivant has left the vacancy's neighbours, and bonds only to O233. That charge's energies and levels are those of the open vacancy with the passivant beside it. In HSE06's charge +2 the passivant has left the vacancy's neighbours, and bonds only to O233. That charge's energies and levels are those of the open vacancy with the passivant beside it."}]}]}